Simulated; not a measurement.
{"material": "amorphous Si₇₉B₂₁ oxynitride with 24% N", "family": "silicate glasses and oxynitrides", "design": {"base": "Si", "second": "B", "second_percent": 21, "third": null, "third_percent": 0, "fourth": null, "fourth_percent": 0, "nitrogen": 24}, "nominal_atomic_percent": {"B": 7.8, "N": 15.08, "O": 47.77, "Si": 29.35}, "method": "One cell of this glass, which learned potentials quenched from the melt and DFT then relaxed. One cell's values scatter about the glass's. Springs kept the hot anions from pairing. So fast a quench leaves more disorder than a real glass has, and the composition may really crystallise or unmix. VASP then calculated the cells in r²SCAN+rVV10 at one k-point, without spin. A cell counts as relaxed if no force is over 0.15 eV/Å. A learned potential proposes how the ions follow a strain or a field, and directions in which it slides are pinned. That can leave one cell's modulus a fifth too high. The moduli are Voigt's averages, an upper bound. Neighbours are counted within 1.32 times the cation's usual distance to its three nearest anions, and their means are over the cations. The mean bond length averages each kind of bond's median. The formation energy is from the elements' crystals and molecules, whose runs had their own cutoff and k-meshes, with no correction. The electrons' responses are plain r²SCAN's. The spectrum is of independent electrons on a finer mesh, with the empty bands raised by HSE06's shift. Tauc's line is fitted where α is 30,000 to 200,000 per cm, and no gap is given where it ends well below the cells' lowest transitions. The index is at 633 nm, from ε∞ in a finite field, with that spectrum's dispersion.", "check_against_measurements": {"summary": "Against measurements on dense films and bulk glasses of oxides and oxynitrides, this method's mean error, and its root-mean-square error in a change, were: density 1% low and 5% (45 cases); Young's modulus 18% low and 21% (29 cases); index 1% high and 3% (34 cases); dielectric constant κ 3% low and 37% (76 cases); Tauc gap 13% low and 23% (31 cases, and 1 with no value). Over amorphous materials of all sorts, they were 1% high and 2% for 50 bond lengths, and 1% high and 13% for 53 coordination numbers. No formation energy or thermal conductivity was compared.", "properties": {"density": {"bar": "met", "least_change_taken_as_resolved": "12%"}, "Young's modulus": {"bar": "missed, with an error in a change of 21% (23% among films), against a bar of 11% and 64% for predicting no change", "least_change_taken_as_resolved": "26%"}, "refractive index": {"bar": "missed, with an error in a change of 4.1% among films, against a bar of 3.5% and 19% for predicting no change", "least_change_taken_as_resolved": "7%"}, "dielectric constant κ": {"bar": "missed, with an error in a change of 37% (45% among films), against a bar of 15% and 90% for predicting no change", "least_change_taken_as_resolved": "57%"}, "Tauc gap": {"bar": "missed, with an error in a change of 23%, against a bar of 9% and 39% for predicting no change", "least_change_taken_as_resolved": "26%"}, "mean bond length": {"bar": "missed, with an error in a change of 2.7% among films, against a bar of 2% and 22% for predicting no change", "least_change_taken_as_resolved": "4%"}, "mean coordination number": {"bar": "missed, with an error in a change of 13% (15% among films), against a bar of 10% and 69% for predicting no change", "least_change_taken_as_resolved": "17%"}}}, "caution": "Some of these results are doubtful; see the notes after them.", "atoms_in_the_cell": {"B": 7, "N": 15, "O": 48, "Si": 30}, "density_g_per_cm3": 2.267, "youngs_modulus_gpa": 72.317, "mean_coordination": 3.757, "mean_bond_length_angstrom": 1.615, "formation_energy_ev_per_atom": -2.357, "static_dielectric_constant": 4.32, "refractive_index": 1.568, "tauc_gap_ev": 5.647, "bulk_modulus_gpa": 45.237, "shear_modulus_gpa": 29.312, "electronic_dielectric_constant": 2.419, "hse06_gap_between_levels_at_gamma_ev": 4.443, "failures": [], "structure_from_the_learned_potential": {"cubic_cell_side_angstrom": 11.143, "positions_angstrom": {"B": [[3.519, 5.343, 2.988], [5.819, 9.456, 9.529], [11.094, 6.155, 2.656], [0.663, 11.072, 9.916], [5.03, 5.228, 9.194], [4.254, 8.654, 11.117], [7.184, 10.229, 2.314]], "N": [[4.882, 4.832, 3.212], [0.188, 10.918, 8.706], [7.578, 4.672, 2.032], [7.83, 9.524, 1.248], [5.797, 2.463, 1.195], [5.654, 8.808, 10.807], [5.539, 6.164, 8.191], [1.223, 0.075, 11.105], [6.274, 7.245, 1.91], [5.735, 3.941, 9.502], [4.128, 1.846, 3.507], [4.782, 8.127, 6.123], [7.48, 4.029, 7.414], [5.27, 5.149, 0.622], [3.742, 5.594, 9.862]], "O": [[6.87, 6.441, 5.95], [3.572, 10.319, 4.653], [0.236, 4.465, 10.677], [6.751, 8.393, 4.239], [0.499, 3.188, 4.874], [3.37, 0.839, 9.614], [10.963, 1.098, 6.333], [10.235, 3.835, 8.334], [1.358, 2.646, 9.304], [8.526, 2.124, 2.017], [8.708, 11.082, 7.851], [3.785, 7.581, 0.648], [4.198, 8.111, 3.521], [10.617, 5.076, 3.363], [7.396, 8.972, 6.62], [6.638, 10.532, 9.291], [2.216, 8.041, 5.217], [2.927, 5.499, 1.737], [9.987, 11.03, 1.716], [10.036, 8.94, 11.024], [2.973, 7.323, 8.06], [7.795, 11.115, 3.153], [10.85, 6.311, 1.329], [5.739, 1.956, 7.494], [3.693, 0.503, 1.123], [1.381, 5.159, 8.398], [8.606, 6.083, 7.794], [8.89, 8.6, 8.705], [7.911, 7.354, 10.775], [6.593, 2.791, 3.78], [5.109, 8.955, 8.488], [1.55, 6.761, 10.452], [5.832, 9.927, 2.501], [10.224, 6.599, 9.904], [4.684, 3.513, 5.644], [9.624, 4.504, 5.849], [3.537, 1.246, 6.108], [1.609, 0.895, 4.337], [10.075, 9.696, 6.526], [2.783, 5.65, 4.096], [3.38, 9.593, 10.696], [10.112, 1.213, 3.934], [3.484, 3.028, 8.04], [3.625, 3.036, 10.824], [0.712, 5.806, 5.56], [7.594, 1.933, 9.241], [8.871, 0.1, 10.535], [0.711, 7.115, 3.276]], "Si": [[3.825, 5.98, 0.421], [7.023, 5.712, 7.389], [7.913, 0.366, 9.297], [4.352, 2.431, 6.816], [7.254, 3.099, 2.277], [3.206, 0.765, 4.601], [6.641, 2.962, 8.417], [2.366, 6.234, 9.121], [4.556, 1.56, 1.902], [0.162, 6.051, 10.973], [4.551, 7.617, 7.757], [5.174, 3.585, 11.114], [0.495, 3.996, 9.147], [9.139, 0.821, 2.729], [10.552, 11.07, 7.335], [5.697, 8.372, 3.011], [3.659, 8.716, 4.941], [6.456, 7.984, 5.736], [1.624, 6.689, 4.55], [2.853, 11.096, 10.922], [9.261, 10.176, 0.567], [6.157, 5.478, 2.037], [8.713, 9.42, 7.363], [2.956, 2.396, 9.451], [10.92, 4.639, 4.907], [9.275, 7.856, 10.075], [6.926, 8.168, 0.616], [9.137, 4.558, 7.388], [0.237, 1.597, 4.84], [5.095, 3.351, 4.076]]}}, "structure_relaxed_by_dft": {"cubic_cell_side_angstrom": 11.158, "positions_angstrom": {"B": [[3.516, 5.346, 2.987], [5.827, 9.475, 9.552], [11.111, 6.169, 2.661], [0.669, 11.073, 9.907], [5.037, 5.231, 9.205], [4.261, 8.66, 11.132], [7.207, 10.247, 2.327]], "N": [[4.877, 4.833, 3.213], [0.2, 10.883, 8.697], [7.575, 4.676, 2.057], [7.849, 9.54, 1.256], [5.794, 2.462, 1.199], [5.659, 8.833, 10.832], [5.549, 6.168, 8.197], [1.216, 0.071, 11.096], [6.283, 7.257, 1.91], [5.743, 3.942, 9.519], [4.129, 1.848, 3.513], [4.793, 8.14, 6.128], [7.492, 4.042, 7.435], [5.273, 5.147, 0.619], [3.749, 5.591, 9.868]], "O": [[6.886, 6.453, 5.952], [3.572, 10.333, 4.647], [0.239, 4.474, 10.677], [6.76, 8.401, 4.242], [0.498, 3.207, 4.901], [3.368, 0.831, 9.629], [10.955, 1.111, 6.348], [10.252, 3.844, 8.332], [1.356, 2.641, 9.31], [8.52, 2.12, 2.016], [8.723, 11.096, 7.868], [3.79, 7.576, 0.633], [4.21, 8.12, 3.528], [10.626, 5.094, 3.376], [7.408, 8.978, 6.638], [6.647, 10.554, 9.309], [2.227, 8.051, 5.226], [2.929, 5.498, 1.729], [10.006, 11.054, 1.719], [10.06, 8.955, 11.047], [2.979, 7.331, 8.07], [7.83, 11.121, 3.172], [10.879, 6.312, 1.328], [5.75, 1.962, 7.512], [3.686, 0.501, 1.118], [1.391, 5.158, 8.404], [8.621, 6.106, 7.799], [8.906, 8.623, 8.722], [7.926, 7.379, 10.788], [6.594, 2.795, 3.788], [5.12, 8.954, 8.513], [1.562, 6.753, 10.462], [5.852, 9.945, 2.511], [10.248, 6.622, 9.913], [4.693, 3.513, 5.657], [9.626, 4.526, 5.858], [3.557, 1.238, 6.12], [1.609, 0.909, 4.37], [10.083, 9.713, 6.525], [2.774, 5.665, 4.091], [3.381, 9.601, 10.715], [10.131, 1.241, 3.936], [3.491, 3.022, 8.054], [3.623, 3.034, 10.839], [0.704, 5.827, 5.57], [7.609, 1.938, 9.257], [8.892, 0.091, 10.543], [0.707, 7.134, 3.285]], "Si": [[3.825, 5.976, 0.408], [7.032, 5.724, 7.395], [7.924, 0.369, 9.313], [4.362, 2.429, 6.83], [7.253, 3.099, 2.282], [3.211, 0.764, 4.612], [6.656, 2.972, 8.434], [2.376, 6.237, 9.125], [4.545, 1.558, 1.901], [0.165, 6.06, 10.984], [4.559, 7.626, 7.765], [5.177, 3.58, 11.124], [0.497, 3.996, 9.149], [9.159, 0.831, 2.735], [10.568, 11.08, 7.34], [5.706, 8.387, 3.014], [3.669, 8.73, 4.947], [6.468, 7.998, 5.741], [1.623, 6.707, 4.56], [2.845, 11.1, 10.937], [9.281, 10.193, 0.571], [6.16, 5.488, 2.035], [8.727, 9.431, 7.374], [2.956, 2.389, 9.464], [10.926, 4.657, 4.921], [9.295, 7.876, 10.09], [6.935, 8.188, 0.618], [9.143, 4.573, 7.4], [0.233, 1.615, 4.86], [5.095, 3.36, 4.086]]}}, "notes_on_the_results": {"known_limit": "Over the 6 cells of amorphous Si₇₉B₂₁ oxynitride with 24% N, 7 of the 47 B atoms have only two neighbours. The learned potential's fast quench often leaves such atoms, so boron's coordination here, and the properties that depend on it, needn't be a real glass's."}, "run_times": ["melt and quench on the learned potential PET-MAD-S 1.6 (with VASP's single points, to correct its pressure), 6 runs (97 to 105 atoms): 6,856 to 9,056 s each on 4 vCPUs (AMD EPYC).", "r²SCAN+rVV10 relaxation in VASP, 6 runs (97 to 105 atoms): 267 to 543 s each on 16 vCPUs (AMD EPYC, Intel Xeon).", "r²SCAN response to a field in VASP, 4 runs (97 to 105 atoms): 976 to 1,589 s each on 16 vCPUs (AMD EPYC, Intel Xeon).", "r²SCAN response to a field in VASP (again, by damped steps, as the Born charges had missed their sum rule), 2 runs (102 to 105 atoms): 1,677 to 2,331 s each on 16 vCPUs (AMD EPYC).", "r²SCAN+rVV10 force constants in VASP, 4 runs (97 to 105 atoms): 441 to 507 s each on 16 vCPUs (AMD EPYC, Intel Xeon).", "r²SCAN+rVV10 elastic constants in VASP, 6 runs (97 to 105 atoms): 582 to 1,439 s each on 16 vCPUs (AMD EPYC, Intel Xeon).", "HSE06 levels in VASP, 4 runs (97 to 105 atoms): 99 to 274 s each on 16 vCPUs (AMD EPYC, Intel Xeon).", "r²SCAN optical spectrum in VASP, 4 runs (97 to 105 atoms): 324 to 706 s each on 16 vCPUs (AMD EPYC, Intel Xeon)."]}